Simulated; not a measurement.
{"formula": "Ba2InSbSe5", "space_group": "Cmc2_1", "property": "the band gap in LAK, TASK, mTASK or HLE17, semilocal stand-ins for a hybrid", "method": {"name": "a meta-GGA made for gaps, starting from the crystal as relaxed in r²SCAN+rVV10", "program": "VASP 6.6.1", "settings": {"functional": "HLE17"}, "run_in": "HLE17", "in_general": "Each meta-GGA is self-consistent on the ground state's structure and magnetic order, without spin–orbit coupling. In our tests against measured gaps, mean errors for s–p semiconductors and wide-gap insulators were: TASK +0.1 and −0.5 eV, mTASK +0.4 and +0.5, LAK −0.2 and −2.4, HLE17 −0.3 and −1.7, and r²SCAN −0.6 and −2.5. All were low for oxides with empty d shells, and TASK averaged −0.7 in oxides and fluorides. VASP gives the levels, and our own scripts find the band edges. Any check in GPAW calls Libxc through a wrapper of our own for LAK and HLE17, and makes some of its PAW files afresh.", "caveats": ["HLE17's authors scaled its exchange and correlation empirically, partly to match semiconductors' measured band gaps, and this crystal may have been among those used."]}, "structure": {"cell": {"a": 4.304, "b": 19.022, "c": 13.157}, "sites": [["Ba", "4a", 0, 0.1134, 0], ["Ba", "4a", 0, 0.1297, 0.3788], ["In", "4a", 0, 0.4393, 0.2418], ["Sb", "4a", 0, 0.218, 0.6658], ["Se", "4a", 0, 0.0439, 0.6306], ["Se", "4a", 0, 0.2836, 0.0252], ["Se", "4a", 0, 0.3104, 0.3213], ["Se", "4a", 0, 0.3545, 0.687], ["Se", "4a", 0, 0.4963, 0.9121]], "relaxed_in": "r²SCAN+rVV10", "starting_structure": "a measured one from the Crystallography Open Database"}, "values": {"band_gap_in_HLE17_in_eV": 1.31, "excess_of_the_least_direct_gap_over_the_band_gap_in_HLE17_in_eV": 0.35}, "notes_on_the_results": {"notes": ["Band gap in HLE17, by VASP, on the structure that r²SCAN+rVV10 gave: 1.31 eV, indirect, from a point near k = (0.27, 0.96, 0.01) to Γ. The least direct gap is 1.65 eV, at Γ. Here k is in the reciprocal axes of the conventional cell.", "Band gap in r²SCAN+rVV10 itself, by our DFT code in the ground state: 1.12 eV, indirect, from a point near k = (0.27, 0.95, 0.01) to Γ."]}, "run_times": {"this_calculation": ["VASP, HLE17 ground state and band-edge search (18 atoms, 20 k-points): 27 min on 16 vCPUs (AMD EPYC)."]}}